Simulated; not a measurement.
{"formula": "C16H11NO", "space_group": "P-1", "property": "relaxed structure and formation energy", "method": {"name": "r²SCAN+rVV10", "program": "dft", "known_error": "On molecular and organic crystals with hydrogen in our tests, none with a Hubbard U, it put 14 formation energies 0.1 eV per atom below their measured enthalpies, and made volumes 5% too small, on average. Its competing phases and elements may have used any of our builds. Put on one zero, their energies agreed within 0.13 meV per atom in nine of ten, but about one magnetic run in fifty ended in another state."}, "notes": ["The hull is built from a list of measured and predicted phases of these elements, in the same method. Most of those were relaxed by a learned potential and then loosely by DFT, which in a few left the potential's cell as it was.", "The formation energy leaves out zero-point energy, which matters with so much hydrogen.", "The cohesive energy is relative to free atoms, and not to free molecules.", "An organic compound can lie far above the hull and still keep, since its bonds change only over high barriers.", "The groups are judged by their atoms' distances, and leave out bonds to metals.", "A label such as C1 counts that element's sites, in the structure's order.", "The formation energy is relative to graphite, H₂ molecules, O₂ molecules and N₂ molecules.", "Our list of phases has no other structure of this formula, so none was compared.", "In a crystal of molecules, the gap in r²SCAN+rVV10 was typically 35 to 45% narrower than by G₀W₀ in our tests."], "values": {"formation_energy_eV_per_atom": 0.209, "energy_above_hull_meV_per_atom": 438, "cohesive_energy_eV_per_atom": 5.19, "band_gap_eV": 2.24, "gap_is_direct": false, "least_direct_gap_eV": 2.27, "density_g_per_cm3": 1.29, "volume_Å3_per_atom": 10.32, "magnetic_order": "none", "covalent_groups_of_non_metals_per_formula_unit": {"C16H11NO": 1}, "dimensions_of_bonding": 0, "is_polar": false, "nearest_neighbours_Å": {"H–O": 0.99, "C–H": 1.08, "C–C": 1.21, "C–N": 1.32, "C–O": 1.43}, "neighbours": {"C1": "1 O at 1.43 Å and 3 C (1 at 1.47 and 2 at 1.53 Å)", "C2, C10 and C13": "2 C (1 at 1.22 and 1 at 1.40 to 1.47 Å) (173 to 177° apart)", "C3, C6, C9 and C11": "2 C at 1.21 to 1.35 Å (178 to 179° apart)", "C4 and C8": "3 H at 1.09 Å and 1 C at 1.53 Å", "C5": "1 H at 1.08 Å and 1 C at 1.21 Å", "C7 and C12": "1 H at 1.08 Å and 2 C at 1.38 to 1.40 Å (C–C–C 119°)", "C14": "3 C (2 at 1.40 and 1 at 1.41 Å)", "C15": "1 H at 1.08 Å, 1 N at 1.32 Å and 1 C at 1.41 Å (N–C–C 124°)", "C16": "1 N at 1.35 Å and 2 C at 1.40 and 1.41 Å", "H1": "1 O at 0.99 Å, facing 1 N at 1.81 Å (O–H···N 174°)", "H2, H3, H4, H5, H6, H7, H8, H9, H10 and H11": "1 C at 1.08 to 1.09 Å", "O": "1 H at 0.99 Å and 1 C at 1.43 Å", "N": "2 C at 1.32 and 1.35 Å (119° apart)"}, "lowest_mixture_of_other_formulas": [{"formula": "C", "share_of_atoms": 0.5}, {"formula": "CH4", "space_group": "I-43m", "share_of_atoms": 0.259, "formation_energy_eV_per_atom": -0.258, "structure_is_from": "the Materials Project"}, {"formula": "NH3·H2O", "space_group": "Pbca", "share_of_atoms": 0.241, "formation_energy_eV_per_atom": -0.675}], "energy_above_that_mixture_meV_per_atom": 438}, "structure": {"cell": {"a": 5.669, "b": 8.832, "c": 12.494, "alpha": 86.46, "beta": 79.1, "gamma": 77.16}, "sites": [["C", "2i", 0.0359, 0.0196, 0.2884], ["C", "2i", 0.0453, 0.0578, 0.794], ["C", "2i", 0.1258, 0.1231, 0.8575], ["C", "2i", 0.1804, 0.9371, 0.6169], ["C", "2i", 0.2101, 0.3121, 0.4472], ["C", "2i", 0.2176, 0.1946, 0.9274], ["C", "2i", 0.2385, 0.4655, 0.1227], ["C", "2i", 0.2573, 0.913, 0.3261], ["C", "2i", 0.2506, 0.3642, 0.5279], ["C", "2i", 0.2991, 0.2607, 0.9903], ["C", "2i", 0.3007, 0.4247, 0.6155], ["C", "2i", 0.3265, 0.5281, 0.2015], ["C", "2i", 0.3512, 0.481, 0.6926], ["C", "2i", 0.3852, 0.3349, 0.0665], ["C", "2i", 0.38, 0.7234, 0.9077], ["C", "2i", 0.439, 0.54, 0.7764], ["H", "2i", 0.0216, 0.7755, 0.7857], ["H", "2i", 0.0569, 0.515, 0.1053], ["H", "2i", 0.1224, 0.878, 0.5555], ["H", "2i", 0.1753, 0.2676, 0.3746], ["H", "2i", 0.2066, 0.8098, 0.3682], ["H", "2i", 0.2158, 0.6275, 0.247], ["H", "2i", 0.2409, 0.0404, 0.5798], ["H", "2i", 0.3243, 0.9757, 0.3824], ["H", "2i", 0.2603, 0.8236, 0.9498], ["H", "2i", 0.3345, 0.8588, 0.6455], ["H", "2i", 0.4046, 0.8781, 0.2568], ["O", "2i", 0.1165, 0.156, 0.2434], ["N", "2i", 0.2943, 0.6638, 0.8322]], "relaxed_in": "r²SCAN+rVV10", "before_relaxation": {"source": "a measured one from the Crystallography Open Database", "space_group": "P-1", "cell": {"a": 5.761, "b": 9.076, "c": 12.616, "alpha": 87.79, "beta": 77.87, "gamma": 77.99}, "sites": [["C", "2i", 0.0172, 0.0273, 0.2869], ["C", "2i", 0.0565, 0.0515, 0.7974], ["C", "2i", 0.1278, 0.1186, 0.8603], ["C", "2i", 0.1975, 0.9361, 0.6176], ["C", "2i", 0.1989, 0.316, 0.4542], ["C", "2i", 0.2139, 0.1944, 0.9311], ["C", "2i", 0.2332, 0.4691, 0.1217], ["C", "2i", 0.2378, 0.9286, 0.3204], ["C", "2i", 0.2503, 0.3621, 0.5319], ["C", "2i", 0.2895, 0.2613, 0.9929], ["C", "2i", 0.3126, 0.4189, 0.6193], ["C", "2i", 0.3176, 0.5341, 0.199], ["C", "2i", 0.371, 0.4715, 0.6934], ["C", "2i", 0.3736, 0.3378, 0.0694], ["C", "2i", 0.4024, 0.7205, 0.903], ["C", "2i", 0.4589, 0.5328, 0.7767], ["H", "2i", 0.042, 0.771, 0.7769], ["H", "2i", 0.081, 0.5131, 0.104], ["H", "2i", 0.149, 0.8812, 0.5612], ["H", "2i", 0.162, 0.2808, 0.3924], ["H", "2i", 0.199, 0.8359, 0.3545], ["H", "2i", 0.219, 0.6287, 0.2379], ["H", "2i", 0.25, 0.0292, 0.5862], ["H", "2i", 0.294, 0.9847, 0.375], ["H", "2i", 0.301, 0.8133, 0.9385], ["H", "2i", 0.332, 0.8711, 0.6413], ["H", "2i", 0.372, 0.904, 0.257], ["O", "2i", 0.0911, 0.1628, 0.245], ["N", "2i", 0.3188, 0.6587, 0.8284]]}}, "measured": ["Measured at 120 K: a = 5.761 Å, b = 9.076 Å, c = 12.616 Å, α = 87.79°, β = 77.87° and γ = 77.99° (West et al., Organic & Biomolecular Chemistry, 2008; COD 7150913). The relaxed volume is 5.1% smaller. In the measured cell, the relaxed fractional coordinates put every atom but H within 0.19 Å of its measured place, and every H within 0.29 Å. A measured place of H is often rough, above all where it was found with X-rays, which hardly see H and put it too near the atom that it is bonded to."], "notes_on_the_results": {"notes": ["DFT reaches this structure both by itself and after a learned potential has taken the relaxation's first steps. No distortion of lower symmetry was looked for, except any that an order of spins or orbitals brings, so the crystal may be unstable against one.", "Its volume ends 5% smaller than in the measured structure from which it began. The calculation leaves out thermal and zero-point expansion.", "The strongest bonds, judged by their lengths, form separate C₁₆H₁₁ON groups, and the shortest contact between those is H–N at 1.81 Å. Between atoms other than H it is O–N at 2.80 Å.", "No moments survive from a start with parallel spins.", "The band gap is indirect, from the zone-boundary point k = (0.5, 0, 0) to the zone-boundary point k = (0, 0.5, 0.5). The least direct gap lies at the zone-boundary point k = (0.5, 0, 0.5). Here k is in the reciprocal axes of the conventional cell."]}, "run_times": {"relaxation_and_ground_state": ["The learned potential PET-MAD, first guess at the structure, which DFT may not use (58 atoms): 52 s on 4 vCPUs (AMD EPYC).", "r²SCAN+rVV10 single point, 2 runs (58 atoms, 16 k-points, spin-polarised): 20 s each on 16 vCPUs (Intel Xeon).", "r²SCAN+rVV10 relaxation, 4 runs (58 atoms): from 14 s (18 k-points, 2 steps) to 35 s (16 k-points, 16 steps) on 16 vCPUs (Intel Xeon), summing to 1.7 min.", "r²SCAN+rVV10 single point with band energies, 3 runs (58 atoms, 18 k-points): from 10 s (bands at 15 k-points) to 24 s (bands at 53 k-points) on 16 vCPUs (Intel Xeon), summing to 57 s.", "Together these used 57 vCPU-minutes."]}}